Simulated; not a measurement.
{"series": "Core levels of the products of the adsorption of HBr on hydroxylated crystalline oxides", "what_changes": "the oxide", "about": "These values are gathered from the members' own records, and the series may have further members that aren't given here. A pair of members is compared in the methods that have both. The methods disagree on it if two put it in opposite orders, each by more than any stated margin, and it's otherwise too close to tell if one is within that margin. Signs are counted likewise. A percentage is null where the mean size is within the margin. Agreement between methods doesn't show that they're right.", "quantities": [{"quantity": "Br 3d5/2 binding energy from the clean face's vacuum level, in eV", "methods_and_checks": ["Plane-wave PAW DFT in VASP 6.6.1, as the difference of total energies with and without a core hole, corrected on a surface for the hole's periodic images. Each functional takes the same structure, which r²SCAN+rVV10 in our DFT code relaxed, mostly from a learned potential's proposal. Each element's binding energies are tied to one measured line, so the functionals' agreement on their size shows little, and it's their changes between members that test them. The runs have a frozen core, and on our test molecules r²SCAN's 2p shifts of Al, Si, P and S were on average 6 to 7% larger than all-electron PySCF's, by up to 0.6 eV, and some metals' were off by as large a share or more. A small shift whose initial- and final-state parts nearly cancel can be off by a larger one. A member with unlike atoms of an element gives the sort that its note names. Unless the quantity names an element, that atom can be of another element from one member to the next, as the one that binds comes first. Outside metals each face has its own zero, its vacuum level, so a change of binding energy between faces includes that of their potentials, and spectra wouldn't show it as it stands. Members can differ in their site and coverage, and their own records have the known errors."], "members": [{"member": "hydroxylated MgO(111), with 13.1 bridging OH per nm²", "note": "3d5/2 of Br (which has no bond to the surface); its sort is unchecked against measurements", "r²SCAN": 70.77, "HSE06": 70.69, "PBEsol": 70.9}, {"member": "hydroxylated α-Al₂O₃(0001), with 15.3 bridging OH per nm²", "note": "3d5/2 of Br (which has no bond to the surface); its sort is unchecked against measurements", "r²SCAN": 72.12, "HSE06": 72.06, "PBEsol": 72.23}, {"member": "hydroxylated anatase TiO₂(001), with 4.7 terminal OH per nm²", "note": "3d5/2 of Br (which has no bond to the surface); its sort is unchecked against measurements", "r²SCAN": 72.83, "HSE06": 72.78, "PBEsol": 72.92}, {"member": "hydroxylated wurtzite ZnO(0001), with 5.6 bridging OH per nm²", "note": "3d5/2 of Br, bonded to 2 Zn of the surface; its own record has a doubt; its sort is unchecked against measurements", "r²SCAN": 72.31, "HSE06": 72.3, "PBEsol": 72.35}, {"member": "hydroxylated β-Ga₂O₃(010), with 5.8 terminal OH and 5.8 bridging OH per nm²", "note": "3d5/2 of Br, bonded to Ga of the surface; its sort is unchecked against measurements", "r²SCAN": 73.68, "HSE06": 73.69, "PBEsol": 73.72}, {"member": "hydroxylated monoclinic ZrO₂(-111), with 4.5 bridging OH per nm²", "note": "3d5/2 of Br, bonded to Zr of the surface; its sort is unchecked against measurements", "r²SCAN": 73.22, "HSE06": 73.23, "PBEsol": 73.3}, {"member": "hydroxylated bixbyite In₂O₃(111), with 3.4 bridging OH per nm²", "note": "3d5/2 of Br, bonded to In of the surface; its sort is unchecked against measurements", "r²SCAN": 73.01, "HSE06": 73.0, "PBEsol": 73.05}, {"member": "hydroxylated hexagonal La₂O₃(0001), with 10.0 OH per nm²", "note": "3d5/2 of Br, bonded to 2 La of the surface; its own record has a doubt; its sort is unchecked against measurements. Its energy was slow to settle, as La₂O₃'s is without a hole too.", "r²SCAN": 72.14, "HSE06": 72.13, "PBEsol": 72.23}, {"member": "hydroxylated monoclinic HfO₂(-111), with 2.3 terminal OH and 2.3 bridging OH per nm²", "note": "3d5/2 of Br, bonded to Hf of the surface; its sort is unchecked against measurements", "r²SCAN": 73.75, "HSE06": 73.75, "PBEsol": 73.8}], "agreement": {"margin": 0.1, "all methods": {"on_each_member's_sign": {"agree": 9, "disagree": 0}, "on_each_pair's_order": {"agree": 34, "disagree": 0, "too_close_to_tell": 2}}, "HSE06 against r²SCAN": {"on_each_member's_sign": {"agree": 9, "disagree": 0}, "on_each_pair's_order": {"agree": 34, "disagree": 0, "too_close_to_tell": 2}, "mean_difference": -0.0222, "mean_absolute_difference_as_percent_of_the_mean_size": 0.0, "mean_absolute_difference_in_changes_between_members_as_percent_of_their_mean_size": 3.4}, "PBEsol against r²SCAN": {"on_each_member's_sign": {"agree": 9, "disagree": 0}, "on_each_pair's_order": {"agree": 34, "disagree": 0, "too_close_to_tell": 2}, "mean_difference": 0.0744, "mean_absolute_difference_as_percent_of_the_mean_size": 0.1, "mean_absolute_difference_in_changes_between_members_as_percent_of_their_mean_size": 3.6}}}, {"quantity": "shift from free HBr's Br bonded to H, in eV", "methods_and_checks": ["Plane-wave PAW DFT in VASP 6.6.1, as the difference of total energies with and without a core hole, corrected on a surface for the hole's periodic images. Each functional takes the same structure, which r²SCAN+rVV10 in our DFT code relaxed, mostly from a learned potential's proposal. Each element's binding energies are tied to one measured line, so the functionals' agreement on their size shows little, and it's their changes between members that test them. The runs have a frozen core, and on our test molecules r²SCAN's 2p shifts of Al, Si, P and S were on average 6 to 7% larger than all-electron PySCF's, by up to 0.6 eV, and some metals' were off by as large a share or more. A small shift whose initial- and final-state parts nearly cancel can be off by a larger one. A member with unlike atoms of an element gives the sort that its note names. Unless the quantity names an element, that atom can be of another element from one member to the next, as the one that binds comes first. Outside metals each face has its own zero, its vacuum level, so a change of binding energy between faces includes that of their potentials, and spectra wouldn't show it as it stands. Members can differ in their site and coverage, and their own records have the known errors."], "members": [{"member": "hydroxylated MgO(111), with 13.1 bridging OH per nm²", "note": "3d5/2 of Br (which has no bond to the surface); counted from free HBr's Br bonded to H; its sort is unchecked against measurements", "r²SCAN": -6.59, "HSE06": -6.67, "PBEsol": -6.46}, {"member": "hydroxylated α-Al₂O₃(0001), with 15.3 bridging OH per nm²", "note": "3d5/2 of Br (which has no bond to the surface); counted from free HBr's Br bonded to H; its sort is unchecked against measurements", "r²SCAN": -5.24, "HSE06": -5.3, "PBEsol": -5.13}, {"member": "hydroxylated anatase TiO₂(001), with 4.7 terminal OH per nm²", "note": "3d5/2 of Br (which has no bond to the surface); counted from free HBr's Br bonded to H; its sort is unchecked against measurements", "r²SCAN": -4.53, "HSE06": -4.58, "PBEsol": -4.44}, {"member": "hydroxylated wurtzite ZnO(0001), with 5.6 bridging OH per nm²", "note": "3d5/2 of Br, bonded to 2 Zn of the surface; counted from free HBr's Br bonded to H; its own record has a doubt; its sort is unchecked against measurements", "r²SCAN": -5.05, "HSE06": -5.06, "PBEsol": -5.01}, {"member": "hydroxylated β-Ga₂O₃(010), with 5.8 terminal OH and 5.8 bridging OH per nm²", "note": "3d5/2 of Br, bonded to Ga of the surface; counted from free HBr's Br bonded to H; its sort is unchecked against measurements", "r²SCAN": -3.68, "HSE06": -3.67, "PBEsol": -3.64}, {"member": "hydroxylated monoclinic ZrO₂(-111), with 4.5 bridging OH per nm²", "note": "3d5/2 of Br, bonded to Zr of the surface; counted from free HBr's Br bonded to H; its sort is unchecked against measurements", "r²SCAN": -4.14, "HSE06": -4.13, "PBEsol": -4.06}, {"member": "hydroxylated bixbyite In₂O₃(111), with 3.4 bridging OH per nm²", "note": "3d5/2 of Br, bonded to In of the surface; counted from free HBr's Br bonded to H; its sort is unchecked against measurements", "r²SCAN": -4.36, "HSE06": -4.36, "PBEsol": -4.31}, {"member": "hydroxylated hexagonal La₂O₃(0001), with 10.0 OH per nm²", "note": "3d5/2 of Br, bonded to 2 La of the surface; counted from free HBr's Br bonded to H; its own record has a doubt; its sort is unchecked against measurements. Its energy was slow to settle, as La₂O₃'s is without a hole too.", "r²SCAN": -5.22, "HSE06": -5.23, "PBEsol": -5.13}, {"member": "hydroxylated monoclinic HfO₂(-111), with 2.3 terminal OH and 2.3 bridging OH per nm²", "note": "3d5/2 of Br, bonded to Hf of the surface; counted from free HBr's Br bonded to H; its sort is unchecked against measurements", "r²SCAN": -3.61, "HSE06": -3.61, "PBEsol": -3.56}], "agreement": {"margin": 0.1, "all methods": {"on_each_member's_sign": {"agree": 9, "disagree": 0}, "on_each_pair's_order": {"agree": 34, "disagree": 0, "too_close_to_tell": 2}}, "HSE06 against r²SCAN": {"on_each_member's_sign": {"agree": 9, "disagree": 0}, "on_each_pair's_order": {"agree": 34, "disagree": 0, "too_close_to_tell": 2}, "mean_difference": -0.0211, "mean_absolute_difference_as_percent_of_the_mean_size": 0.5, "mean_absolute_difference_in_changes_between_members_as_percent_of_their_mean_size": 3.5}, "PBEsol against r²SCAN": {"on_each_member's_sign": {"agree": 9, "disagree": 0}, "on_each_pair's_order": {"agree": 34, "disagree": 0, "too_close_to_tell": 2}, "mean_difference": 0.0756, "mean_absolute_difference_as_percent_of_the_mean_size": 1.6, "mean_absolute_difference_in_changes_between_members_as_percent_of_their_mean_size": 3.5}}}, {"quantity": "shift from the substrate's own line, of a surface atom that the species has changed, in eV", "methods_and_checks": ["Plane-wave PAW DFT in VASP 6.6.1, as the difference of total energies with and without a core hole, corrected on a surface for the hole's periodic images. Each functional takes the same structure, which r²SCAN+rVV10 in our DFT code relaxed, mostly from a learned potential's proposal. Each element's binding energies are tied to one measured line, so the functionals' agreement on their size shows little, and it's their changes between members that test them. The runs have a frozen core, and on our test molecules r²SCAN's 2p shifts of Al, Si, P and S were on average 6 to 7% larger than all-electron PySCF's, by up to 0.6 eV, and some metals' were off by as large a share or more. A small shift whose initial- and final-state parts nearly cancel can be off by a larger one. A member with unlike atoms of an element gives the sort that its note names. Unless the quantity names an element, that atom can be of another element from one member to the next, as the one that binds comes first. Outside metals each face has its own zero, its vacuum level, so a change of binding energy between faces includes that of their potentials, and spectra wouldn't show it as it stands. Members can differ in their site and coverage, and their own records have the known errors."], "members": [{"member": "hydroxylated MgO(111), with 13.1 bridging OH per nm²", "note": "1s of surface O bonded to 2 H and 3 Mg; its sort is unchecked against measurements", "r²SCAN": 3.93, "HSE06": 3.97, "PBEsol": 3.66}, {"member": "hydroxylated α-Al₂O₃(0001), with 15.3 bridging OH per nm²", "note": "1s of surface O bonded to 2 H and 2 Al; its sort is unchecked against measurements", "r²SCAN": 3.22, "HSE06": 3.24, "PBEsol": 3.01}, {"member": "hydroxylated anatase TiO₂(001), with 4.7 terminal OH per nm²", "note": "1s of surface O bonded to 2 H and Ti; its sort is unchecked against measurements", "r²SCAN": 1.83, "HSE06": 1.75, "PBEsol": 1.73}, {"member": "hydroxylated wurtzite ZnO(0001), with 5.6 bridging OH per nm²", "note": "2p3/2 of surface Zn bonded to 3 O, and to Br of the species; its own record has a doubt; its sort is unchecked against measurements. Its polar slab has a field that, by a PBEsol test of one ending, lowers the top's lines against the substrate's own by roughly 0.2 eV, which can be most of a shift.", "r²SCAN": 0.5, "HSE06": 0.56, "PBEsol": 0.43}, {"member": "hydroxylated β-Ga₂O₃(010), with 5.8 terminal OH and 5.8 bridging OH per nm²", "note": "2p3/2 of surface Ga bonded to 5 O, and to Br of the species; its sort is unchecked against measurements", "r²SCAN": 0.01, "HSE06": 0.0, "PBEsol": 0.02}, {"member": "hydroxylated monoclinic ZrO₂(-111), with 4.5 bridging OH per nm²", "note": "3d5/2 of surface Zr bonded to 6 O, and to Br of the species; its sort is unchecked against measurements", "r²SCAN": 0.09, "HSE06": 0.09, "PBEsol": 0.09}, {"member": "hydroxylated bixbyite In₂O₃(111), with 3.4 bridging OH per nm²", "note": "3d5/2 of surface In bonded to 5 O, and to Br of the species; its sort is unchecked against measurements", "r²SCAN": 0.63, "HSE06": 0.64, "PBEsol": 0.58}, {"member": "hydroxylated hexagonal La₂O₃(0001), with 10.0 OH per nm²", "note": "1s of surface O bonded to 2 H and 2 La; its own record has a doubt; its sort is unchecked against measurements. Its energy was slow to settle, as La₂O₃'s is without a hole too.", "r²SCAN": 4.11, "HSE06": 4.19, "PBEsol": 3.75}, {"member": "hydroxylated monoclinic HfO₂(-111), with 2.3 terminal OH and 2.3 bridging OH per nm²", "note": "4f7/2 of surface Hf bonded to 6 O, and to Br of the species; its sort is unchecked against measurements", "r²SCAN": 0.15, "HSE06": 0.16, "PBEsol": 0.13}], "agreement": {"margin": 0.1, "all methods": {"on_each_member's_sign": {"agree": 7, "disagree": 0, "too_close_to_tell": 2}, "on_each_pair's_order": {"agree": 32, "disagree": 0, "too_close_to_tell": 4}}, "HSE06 against r²SCAN": {"on_each_member's_sign": {"agree": 7, "disagree": 0, "too_close_to_tell": 2}, "on_each_pair's_order": {"agree": 33, "disagree": 0, "too_close_to_tell": 3}, "mean_difference": 0.0144, "mean_absolute_difference_as_percent_of_the_mean_size": 2.1, "mean_absolute_difference_in_changes_between_members_as_percent_of_their_mean_size": 2.7}, "PBEsol against r²SCAN": {"on_each_member's_sign": {"agree": 7, "disagree": 0, "too_close_to_tell": 2}, "on_each_pair's_order": {"agree": 33, "disagree": 0, "too_close_to_tell": 3}, "mean_difference": -0.119, "mean_absolute_difference_as_percent_of_the_mean_size": 7.5, "mean_absolute_difference_in_changes_between_members_as_percent_of_their_mean_size": 7.7}}}]}